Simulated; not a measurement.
{"formula": "Cu2TiIn", "space_group": "Fm-3m", "property": "relaxed structure and formation energy", "method": {"name": "r²SCAN", "program": "dft", "known_error": "On alloys and other crystals with few anions or none in our tests, it missed measured formation enthalpies by 0.05 eV per atom and volumes by 1.5% on average."}, "notes": ["A learned potential took the relaxation's first steps, and DFT finished it. No distortion of lower symmetry was looked for, except any that an order of spins or orbitals brings, so the crystal may be unstable against one.", "The hull is built from a list of measured and predicted phases of these elements, in the same method. Most of those were relaxed by a learned potential and then loosely by DFT, which in a few left the potential's cell as it was.", "In our tests the cohesive energies of 22 transition metals missed by 0.4 eV per atom on average, and a compound carries its elements' errors in proportion.", "The states at the Fermi level are averaged over about 0.1 eV.", "The formation energy is relative to fcc Cu, ω-Ti (lower in r²SCAN than its usual form) and tetragonal In.", "Our list of phases has no other structure of this formula, so none was compared."], "structure": {"cell": {"a": 6.198}, "sites": [["Cu", "8c", 0.25, 0.25, 0.25], ["Ti", "4a", 0, 0, 0], ["In", "4b", 0.5, 0.5, 0.5]], "relaxed_in": "r²SCAN", "before_relaxation": {"source": "a measured one from the Crystallography Open Database", "space_group": "Fm-3m", "cell": {"a": 6.222}, "sites": [["Cu", "8c", 0.25, 0.25, 0.25], ["Ti", "4a", 0, 0, 0], ["In", "4b", 0.5, 0.5, 0.5]]}}, "values": {"formation_energy_eV_per_atom": -0.157, "energy_above_hull_meV_per_atom": 3, "cohesive_energy_eV_per_atom": 3.87, "band_gap_eV": 0.0, "states_at_fermi_level_per_eV_per_atom": 0.45, "unenhanced_sommerfeld_coefficient_mJ_per_K2_per_mol_of_atoms": 1.06, "density_g_per_cm3": 8.08, "volume_Å3_per_atom": 14.88, "magnetic_order": "none", "dimensions_of_bonding": 3, "is_polar": false, "nearest_neighbours_Å": {"Cu–In": 2.68, "Cu–Ti": 2.68}, "neighbours": {"Cu": "4 In at 2.68 Å, 4 Ti at 2.68 Å and 6 Cu at 3.10 Å", "Ti": "8 Cu at 2.68 Å and 6 In at 3.10 Å", "In": "8 Cu at 2.68 Å and 6 Ti at 3.10 Å"}, "lowest_mixture_of_other_formulas": [{"formula": "Ti2Cu2In", "space_group": "P4_2/mnm", "share_of_atoms": 0.469, "formation_energy_eV_per_atom": -0.223, "structure_is_by_analogy": true}, {"formula": "Cu", "share_of_atoms": 0.312}, {"formula": "Ti2In5", "space_group": "P4/mbm", "share_of_atoms": 0.219, "formation_energy_eV_per_atom": -0.251, "structure_is_from": "the Materials Project"}], "energy_above_that_mixture_meV_per_atom": 3}, "measured": ["Measured at an unlisted temperature: a = 6.222 Å (Dopovidi Akademii Nauk Ukrains'koi RSR, page 1607, 1962; COD 1524872). The relaxed volume is 1.1% smaller.", "Measured: volume 15.05 Å³/atom (diffraction)."], "notes_on_the_results": {"notes": ["The relaxed crystal is itself among the listed phases, one from the Materials Project, and the Materials Project or the COD lists a sample in its space group.", "No lower state came from starting with parallel or opposed spins."]}, "run_times": {"relaxation_and_ground_state": ["r²SCAN single point, 7 runs: from 2 s (4 atoms, 8×8×8 k-mesh, light settings) to 80 s (8 atoms, 256 k-points, spin-polarised, light settings) on 4 vCPUs, summing to 2.0 min.", "r²SCAN relaxation, 2 runs (4 atoms): 6 s (9×9×9 k-mesh, 3 steps) and 16 s (15×15×15 k-mesh, 4 steps) on 4 vCPUs (AMD EPYC).", "r²SCAN single point with band energies (4 atoms, 9×9×9 k-mesh, bands at 132 k-points): 6 s on 4 vCPUs (Intel Xeon 6975P-C).", "Together these used 9.9 vCPU-minutes."]}}